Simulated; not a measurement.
{"formula": "CaMg6Ga6", "space_group": "Immm", "property": "relaxed structure and formation energy", "method": {"name": "r²SCAN", "program": "dft", "known_error": "On alloys and other crystals with few anions or none in our tests, it missed measured formation enthalpies by 0.05 eV per atom and volumes by 1.5% on average. Its competing phases and elements may have used any of our builds. Put on one zero, their energies agreed within 0.13 meV per atom in nine of ten, but about one magnetic run in fifty ended in another state."}, "notes": ["A learned potential took the relaxation's first steps, and DFT finished it. No distortion of lower symmetry was looked for, except any that an order of spins or orbitals brings, so the crystal may be unstable against one.", "The hull is built from a list of measured and predicted phases of these elements, in the same method. Most of those were relaxed by a learned potential and then loosely by DFT, which in a few left the potential's cell as it was.", "The states at the Fermi level are averaged over about 0.1 eV.", "A label such as Mg1 counts that element's sites, in the structure's order.", "The formation energy is relative to fcc Ca, hcp Mg and α-Ga.", "Our list of phases has no other structure of this formula, so none was compared."], "structure": {"cell": {"a": 5.497, "b": 9.583, "c": 9.819}, "sites": [["Ca", "2a", 0, 0, 0], ["Mg", "4g", 0, 0.3485, 0], ["Mg", "4i", 0, 0, 0.3515], ["Mg", "4j", 0.5, 0, 0.2002], ["Ga", "4h", 0, 0.2774, 0.5], ["Ga", "8k", 0.25, 0.25, 0.25]], "relaxed_in": "r²SCAN", "before_relaxation": {"source": "a calculated one from the Alexandria database", "space_group": "Immm", "cell": {"a": 5.467, "b": 9.792, "c": 9.994}, "sites": [["Ca", "2a", 0, 0, 0], ["Mg", "4g", 0, 0.3502, 0], ["Mg", "4i", 0, 0, 0.3525], ["Mg", "4j", 0.5, 0, 0.2018], ["Ga", "4h", 0, 0.2798, 0.5], ["Ga", "8k", 0.25, 0.25, 0.25]]}}, "values": {"formation_energy_eV_per_atom": -0.184, "energy_above_hull_meV_per_atom": 83, "cohesive_energy_eV_per_atom": 2.44, "band_gap_eV": 0.0, "states_at_fermi_level_per_eV_per_atom": 0.29, "unenhanced_sommerfeld_coefficient_mJ_per_K2_per_mol_of_atoms": 0.67, "density_g_per_cm3": 3.88, "volume_Å3_per_atom": 19.9, "magnetic_order": "none", "dimensions_of_bonding": 3, "is_polar": false, "nearest_neighbours_Å": {"Ga–Ga": 2.75, "Mg–Ga": 2.8, "Mg–Mg": 2.9, "Ca–Mg": 3.34}, "neighbours": {"Ca": "8 Mg (2 at 3.34, 4 at 3.38 and 2 at 3.45 Å) and 12 Ga (4 at 3.48 and 8 at 3.70 Å)", "Mg1": "7 Mg (1 at 2.90, 2 at 3.28 and 4 at 3.43 Å), 6 Ga (4 at 2.97 and 2 at 3.00 Å) and 1 Ca at 3.34 Å", "Mg2": "7 Mg (1 at 2.92, 2 at 3.12 and 4 at 3.43 Å), 6 Ga (4 at 2.94 and 2 at 3.03 Å) and 1 Ca at 3.45 Å", "Mg3": "6 Ga (4 at 2.80 and 2 at 2.90 Å), 4 Mg (2 at 3.12 and 2 at 3.28 Å) and 2 Ca at 3.38 Å [distorted icosahedron]", "Ga1": "4 Ga at 2.83 Å, 6 Mg (2 at 2.90, 2 at 3.00 and 2 at 3.03 Å) and 2 Ca at 3.48 Å [distorted icosahedron]", "Ga2": "4 Ga (2 at 2.75 and 2 at 2.83 Å), 6 Mg (2 at 2.80, 2 at 2.94 and 2 at 2.97 Å) and 2 Ca at 3.70 Å [icosahedron]"}, "lowest_mixture_of_other_formulas": [{"formula": "Mg2Ga", "space_group": "P-62c", "share_of_atoms": 0.462, "formation_energy_eV_per_atom": -0.154, "structure_is_from": "the Materials Project"}, {"formula": "CaMgGa3", "space_group": "I-4m2", "share_of_atoms": 0.385, "formation_energy_eV_per_atom": -0.44, "structure_is_from": "OQMD"}, {"formula": "MgGa", "space_group": "Cmcm", "share_of_atoms": 0.154, "formation_energy_eV_per_atom": -0.173, "structure_is_by_analogy": true}], "energy_above_that_mixture_meV_per_atom": 83}, "notes_on_the_results": {"notes": ["No moments survive from a start with parallel spins."]}, "run_times": {"relaxation_and_ground_state": ["The learned potential PET-MAD, first guess at the structure, which DFT may not use (13 atoms): 11 s on 4 vCPUs (AMD EPYC).", "r²SCAN single point, 2 runs (13 atoms): 10 s (144 k-points, light settings) and 16 s (32 k-points, spin-polarised) on 4 vCPUs (AMD EPYC).", "r²SCAN single point, 2 runs (13 atoms): 9 s (375 k-points) and 9 s (144 k-points, spin-polarised, light settings) on 16 vCPUs (AMD EPYC).", "r²SCAN relaxation, 2 runs (13 atoms): 12 s (160 k-points, 6 steps) and 15 s (375 k-points, 5 steps) on 16 vCPUs (AMD EPYC).", "r²SCAN single point with band energies (13 atoms, 160 k-points, bands at 136 k-points): 17 s on 16 vCPUs (AMD EPYC).", "Together these used 19 vCPU-minutes."]}}